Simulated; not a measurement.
{"formula": "C28H12F4N4O2S2", "space_group": "P-1", "property": "band gap", "method": {"name": "HSE06, without phonons or spin–orbit coupling, but for the values that name the coupling", "program": "dft", "known_error": ""}, "notes": ["Coordinates of k are in the reciprocal axes of the conventional cell."], "values": {"band_gap_eV": 0.75, "gap_type": "indirect, but nearly direct", "valence_top_at": "zone-boundary point k = (0, 0.5, 0.5)", "conduction_bottom_at": "Γ", "least_direct_gap_eV": 0.78, "least_direct_gap_at": "zone-boundary point k = (0, 0.5, 0.5)", "band_gap_with_spin_orbit_eV": 0.76}, "structure": {"cell": {"a": 6.832, "b": 7.852, "c": 11.515, "alpha": 70.54, "beta": 84.83, "gamma": 74.28}, "sites": [["C", "2i", 0.0022, 0.2368, 0.2734], ["C", "2i", 0.0288, 0.5415, 0.6104], ["C", "2i", 0.0541, 0.5807, 0.7172], ["C", "2i", 0.0602, 0.3177, 0.4997], ["C", "2i", 0.0883, 0.3567, 0.6027], ["C", "2i", 0.1349, 0.441, 0.8281], ["C", "2i", 0.2565, 0.8968, 0.9849], ["C", "2i", 0.3349, 0.5978, 0.1358], ["C", "2i", 0.3522, 0.67, 0.2281], ["C", "2i", 0.3892, 0.4026, 0.1575], ["C", "2i", 0.4292, 0.5444, 0.3424], ["C", "2i", 0.4593, 0.5795, 0.4515], ["C", "2i", 0.4705, 0.2782, 0.2687], ["C", "2i", 0.4917, 0.3485, 0.3618], ["H", "2i", 0.1568, 0.9652, 0.0445], ["H", "2i", 0.1961, 0.9557, 0.8918], ["H", "2i", 0.307, 0.8185, 0.2145], ["H", "2i", 0.3663, 0.3541, 0.0834], ["H", "2i", 0.409, 0.9155, -0.0136], ["H", "2i", 0.485, 0.8708, 0.7166], ["O", "2i", 0.2667, 0.7021, 0.0215], ["N", "2i", 0.046, 0.0924, 0.2584], ["N", "2i", 0.1999, 0.3328, 0.9212], ["S", "2i", 0.4121, 0.7818, 0.4906], ["F", "2i", 0.1221, 0.1416, 0.5015], ["F", "2i", 0.177, 0.2163, 0.6994]], "relaxed_in": "r²SCAN+rVV10", "starting_structure": "a measured one from the Crystallography Open Database"}, "ground_state": {"method": "r²SCAN+rVV10", "program": "dft", "energy_above_hull_meV_per_atom": 408, "band_gap_eV": 0.38, "magnetic_order": "none"}, "notes_on_the_results": {"notes": ["The gap with spin–orbit coupling is HSE06's, plus the 0.01 eV that the coupling adds to the gap in r²SCAN on this structure.", "The remaining notes are on the crystal's structure and ground state.", "Its volume ends 7% smaller than in the measured structure from which it began. The calculation leaves out thermal and zero-point expansion."]}, "run_times": {"this_property": ["HSE06 single point with band energies (52 atoms, 24 k-points, bands at 4 k-points): 38 s on 32 vCPUs (Intel Xeon).", "r²SCAN single point, 2 runs (52 atoms): 14 s (18 k-points) and 29 s (90 k-points) on 16 vCPUs (Intel Xeon).", "r²SCAN single point with band energies, 2 runs (52 atoms, 60 k-points): 15 s (bands at 31 k-points) and 75 s (bands at 155 k-points) on 16 vCPUs.", "r²SCAN+SOC single point with band energies (52 atoms, 32 k-points, with a search for the band edges over many further k-points): 44 s on 16 vCPUs (AMD EPYC).", "Together these used 67 vCPU-minutes.", "Of these, the runs added for a study of the band edges with spin–orbit coupling (methods run: r²SCAN, r²SCAN+SOC) used 47 vCPU-minutes.", "A calculation may also rest on runs that weren't added for it."]}}